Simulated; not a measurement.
{"formula": "Sc4PdAgZn2", "space_group": "R-3m", "property": "Bader charges", "method": {"name": "r²SCAN, with Bader's analysis of the density", "program": "our DFT code", "known_error": "In our tests on over 100 crystals, our DFT code's and VASP's mean charges of an element differed by 0.01 e in the median, and by about 0.3 e at most, in perchlorates, where our DFT code's match a calculation with all the electrons."}, "notes": ["A Bader charge is not an oxidation state: in a salt it's usually smaller, and in an alloy it also counts how the atoms share the space.", "Our own script averages the atoms' charges, and gives any maximum of the density on a bond between two like atoms of a non-metal or metalloid to those atoms.", "Electrons between the atoms, as in an electride, count as an atom's unless the density has a maximum there."], "structure": {"cell": {"a": 4.735, "c": 23.153}, "sites": [["Sc", "6c", 0, 0, 0.1219], ["Sc", "6c", 0, 0, 0.3724], ["Pd", "3a", 0, 0, 0], ["Ag", "3b", 0, 0, 0.5], ["Zn", "6c", 0, 0, 0.2478]], "relaxed_in": "r²SCAN", "starting_structure": "a calculated one from the Alexandria database"}, "values": {"mean_charges_e": {"Sc": 1.52, "Pd": -2.04, "Ag": -1.61, "Zn": -1.22}, "mean_basin_volumes_Å3": {"Sc": 11.9, "Pd": 28.4, "Ag": 27.4, "Zn": 23.3}}, "ground_state": {"method": "r²SCAN", "program": "our DFT code", "energy_above_hull_meV_per_atom": 14, "magnetic_order": "none"}, "run_times": {"this_property": ["Our DFT code, r²SCAN single point with Bader charges (8 atoms, 784 k-points): 22 s on 4 vCPUs (AMD EPYC)."]}}